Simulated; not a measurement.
{"formula": "Na3NpZr2S6", "space_group": "C2/m", "property": "Bader charges", "method": {"name": "r²SCAN, with Bader's analysis of the density", "program": "our DFT code", "known_error": "In our tests on over 100 crystals, our DFT code's and VASP's mean charges of an element differed by 0.01 e in the median, and by about 0.3 e at most, in perchlorates, where our DFT code's match a calculation with all the electrons."}, "notes": ["A Bader charge is not an oxidation state: in a salt it's usually smaller, and in an alloy it also counts how the atoms share the space.", "Our own script averages the atoms' charges, and gives any maximum of the density on a bond between two like atoms of a non-metal or metalloid to those atoms.", "Electrons between the atoms, as in an electride, count as an atom's unless the density has a maximum there.", "The values leave out spin–orbit coupling.", "The remaining notes are on the crystal's structure and ground state.", "A partly filled 5f shell has several states in r²SCAN, and a calculation can end in one that is up to 0.1 eV per atom above the lowest, with another gap and another ranking of the magnetic orders. In our tests, r²SCAN's volumes for metals with moments on uranium, plutonium or americium ran from 6% too small to 15% too large.", "The ground state's moments on neptunium are the spins alone, without the orbital moments that spin–orbit coupling brings. The real moments on neptunium, and their order, may be quite different, and in many such metals they vanish.", "DFT can miss strong correlation in the 5f bands of neptunium, so the real states at the Fermi level may be quite different.", "r²SCAN can give a metal moments that are too large, or that the real one lacks, and can choose the wrong order."], "values": {"mean_charges_e": {"Na": 0.86, "Np": 1.78, "Zr": 1.98, "S": -1.39}, "mean_basin_volumes_Å3": {"Na": 9.0, "Np": 20.4, "Zr": 13.7, "S": 29.7}}, "structure": {"cell": {"a": 6.588, "b": 11.42, "c": 7.072, "beta": 108.21}, "sites": [["Na", "2a", 0, 0, 0], ["Na", "4g", 0, 0.3368, 0], ["Np", "2d", 0, 0.5, 0.5], ["Zr", "4h", 0, 0.1672, 0.5], ["S", "4i", 0.2253, 0, 0.7279], ["S", "8j", 0.2518, 0.3246, 0.728]], "relaxed_in": "r²SCAN", "starting_structure": "a calculated one from the Alexandria database"}, "ground_state": {"method": "r²SCAN", "program": "our DFT code", "energy_above_hull_meV_per_atom": 32, "magnetic_order": "antiferromagnetic"}, "run_times": {"this_property": ["Our DFT code, r²SCAN single point with Bader charges (24 atoms, 180 k-points, spin-polarised): 13 min on 16 vCPUs (Intel Xeon)."]}}